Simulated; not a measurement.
{"formula": "AgVO2F2", "space_group": "P2_1/m", "property": "electronic permittivity and Born charges", "method": {"name": "HSE06 perturbation theory, with the ions held, on the structure from r²SCAN", "program": "dft", "known_error": "In our tests of HSE06 on 19 crystals without moments, the electronic permittivity was typically 2% from the measured one, and at worst 35% too low."}, "notes": ["The indices and the reflectance, at normal incidence, hold well below the gap and above the vibrations, and the polarisability is by Clausius and Mossotti's relation. A single permittivity is a mean over directions, and the single index and the reflectance follow from the mean electronic permittivity. The principal indices are listed lowest first, and the birefringence is their spread.", "Tensors have x along a and y in the plane of a and b, and a Born tensor is that of the atom at its site's listed position, with a row for each direction of the field. An element's sites are numbered in the structure's order.", "The remaining notes are on the crystal's structure and ground state.", "r²SCAN puts Cu's and Ag's filled d levels too high, so such a compound's gap is typically 0.8 to 1.5 eV too narrow, and can close."], "caution": "Some of these results are doubtful; see the notes after them.", "values": {"electronic_permittivity": 4.1, "refractive_index": 2.03, "principal_refractive_indices": [1.831, 1.981, 2.244], "birefringence": 0.413, "reflectance_below_the_gap": 0.115, "electronic_polarisability_Å3_per_formula_unit": 9.53, "electronic_permittivity_tensor": [[3.42, 0, 0.18], [0, 5.04, 0], [0.18, 0, 3.86]], "born_charges_e": [{"site": "Ag", "mean": 1.39, "tensor": [[1.52, 0, 0.13], [0, 1.3, 0], [-0.08, 0, 1.34]]}, {"site": "V", "mean": 5.89, "tensor": [[4.49, 0, -0.02], [0, 9.01, 0], [0.1, 0, 4.16]]}, {"site": "O1", "mean": -1.21, "tensor": [[-0.93, 0, -0.58], [0, -0.6, 0], [-0.58, 0, -2.11]]}, {"site": "O2", "mean": -3.26, "tensor": [[-0.93, 0, -0.24], [0, -7.24, 0], [-0.28, 0, -1.6]]}, {"site": "F1", "mean": -1.5, "tensor": [[-2.02, 0, 0.38], [0, -1.25, 0], [0.46, 0, -1.21]]}, {"site": "F2", "mean": -1.31, "tensor": [[-2.13, 0, 0.33], [0, -1.21, 0], [0.38, 0, -0.6]]}]}, "structure": {"cell": {"a": 6.589, "b": 3.515, "c": 7.101, "beta": 107.29}, "sites": [["Ag", "2e", 0.1159, 0.25, 0.2529], ["V", "2e", 0.3678, 0.25, 0.7978], ["O", "2e", 0.2068, 0.25, 0.5789], ["O", "2e", 0.5908, 0.25, 0.1302], ["F", "2e", 0.1432, 0.25, 0.9201], ["F", "2e", 0.6196, 0.25, 0.7355]], "relaxed_in": "r²SCAN", "starting_structure": "a calculated one from the Open Quantum Materials Database"}, "ground_state": {"method": "r²SCAN", "program": "dft", "energy_above_hull_meV_per_atom": 9, "magnetic_order": "none"}, "notes_on_the_results": {"notes": ["Where the gap without exact exchange is narrow or closed, as it is here, HSE06's electronic permittivity can be far off.", "The structure's stability wasn't tested in HSE06. In r²SCAN a vibration at Γ is imaginary, at 99i cm⁻¹."]}, "run_times": {"this_property": ["HSE06 single point (12 atoms, 48 k-points): 17 s on 16 vCPUs (Intel Xeon).", "HSE06 DFPT permittivity and Born charges with their ground state (12 atoms, 48 k-points, further k-points of its own for the field's response): 2.4 min on 16 vCPUs (Intel Xeon).", "Together these used 43 vCPU-minutes."]}}